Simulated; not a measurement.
{"what": "The least recoil energy that knocks Cl off a surface, as in sputtering and in the ion step of plasma atomic layer etching", "surface": "bare Si(100), with buckled dimers (p(2×2)), then modified (added HCl: 1 in the cell, or 0.8 per nm²)", "kick": "It's given to the Cl atom, along the outward normal.", "series": "Other records change the material, its ending, the modifier, its coverage, the kicked atoms or the angle.", "method": "Born–Oppenheimer molecular dynamics in plane-wave PAW DFT, with r²SCAN in VASP, a cutoff of 400 eV and no dipole correction. It has a shifted 2×2 mesh, Gaussian smearing of 0.08 eV, whose free energy it follows, and the PAW files Cl, H and Si.", "search": "The kicked atoms are given one common velocity, and the rest start still, at 0 K. Velocity Verlet moves them on VASP's forces, with no thermostat and a time step that keeps each move under about 0.1 Å. As bonds stretch, the electrons are solved again from spin-polarised starts, and a lower state is taken. A trial near the threshold then goes back to about where that state became the lower. The energy that it still gains is added to the outward motion of the kicked atoms and their ligands. A trial ends once the leading atom has turned back, or has come clear, with whatever it carries, by 2.5 Å more than the covalent radii's sum and at least 4 Å, or by 0.8 Å less once it's over the whole slab and pulled by under 0.2 eV/Å. One that does neither in 1.6 ps or 700 steps, or that nears the slab's next image, counts as not leaving. One that is clear counts as leaving if it has energy to spare. That is its kinetic energy along the normal, less the binding that remains and the numerical drift of the total energy, of which a hot molecule, or one with atoms that weren't kicked, is charged only its rise's share. The binding comes from the slab and the fragment calculated apart, each neutral and as it stands. Kicks are tried until one that takes it off and one that doesn't lie within 6%. That assumes that a stronger kick never does less, which can fail where the atom runs into others or can take them with it. Where that seemed likely, a weaker kick was tried too.", "limits": "This is one site and one direction, and counts only the first flight. What leaves is taken to be neutral, and the electrons stay in their lowest state that was found. Their total spin is free to change, which a real flight may be too quick for, and would then cost more. There are no vibrations, which would spread the threshold, and no spin–orbit coupling, which would lower it for a heavy open-shell atom. It isn't the ion energy at which sputtering begins, since an ion passes on only part of its energy, and that has to be turned outwards.", "check_against_measurements": "Three thresholds in r²SCAN were checked against electron-beam damage. A threshold's largest part is the energy to free an atom, which was checked by 24 elements' cohesive energies, without zero-point or spin–orbit terms. In r²SCAN those are a mean of 0.36 eV (6%) off, and the differences between elements 0.51 eV (25%), of which 94% have the right sign. The three thresholds meet the marks that were set beforehand, but those differences miss theirs, of 20%, so a comparison between elemental solids is rough. Its bonds to other elements weren't checked.", "slab": "ClH₁₇Si₅₆, over 118 Å². The slab was cut from the bulk crystal, with 7 atomic layers and an H-capped back. The lowest 2 layers and their H are held. Of the surface before its modification: The p(2×2) buckling stands in for the real face's closely related c(4×2). The modified layer is the lowest, in r²SCAN+rVV10 in our DFT code, of those that learned potentials proposed after 4,089 trial structures. A plasma leaves a layer that is less ordered, and often thicker. Its lattice is r²SCAN+rVV10's, from our DFT code. Its free atoms were relaxed in r²SCAN in VASP, to a largest force of 0.04 eV/Å.", "threshold_in_r²SCAN": {"eV": 4.95, "between_eV": [4.8, 5.064], "found": "where the spare energy vanishes, by interpolation", "the_Cl_leaves_just_above_it_as": "Cl", "ratio_to_the_frozen_removal_energy": 1.21}, "the_kicked_atoms": {"about": "In r²SCAN, before the kick. Bonds are judged by distance, up to 1.25 times the covalent radii's sum, but none is counted between a compound's cations, and only one for an H on a non-metal. Bader's charges scatter by about 0.1 e between like atoms, and divide a bond between the host's own atoms unreliably.", "kicked_mass_Da": 35.5, "depth_of_the_Cl_under_the_highest_atom_Å": 0.0, "bonds_to_the_rest_Å": {"Cl–Si": [2.08]}, "Bader_charges_e": {"the_kicked_Cl": -0.76, "mean_of_the_atoms_that_hold_it": {"Si": 0.6}}, "the_slab's_gap_on_these_k_points_eV": 0.63}, "frozen_removal_energy": {"about": "The energy to take the kicked atoms far away with every atom frozen, theirs and the slab's, as single points on the r²SCAN structure. The slab and the free atoms are each neutral, and each the lowest that a few starting spins led to. The other methods start from r²SCAN's electronic states, and only rVV10 has long-range dispersion. Nothing relaxes, so it's more than a desorption energy.", "eV": {"r²SCAN": 4.11, "r²SCAN+rVV10": 4.2, "PBEsol": 4.35, "RPBE": 3.87, "HSE06": 4.13}, "the_methods": "agree that it costs energy", "spread_eV": 0.49, "spread_%_of_r²SCAN's": 11.8, "moments_in_r²SCAN_μB": {"free Cl": 1, "the slab that is left": 1.0}}, "trials_in_r²SCAN": [{"kick_eV": 4.8, "outcome": "Cl comes clear, but would fall back", "after_fs": 122, "steps_calculated": 57, "highest_rise_Å": 3.03, "kinetic_energy_along_the_normal_eV": 0.26, "binding_that_remains_eV": 0.5, "spare_eV": -0.21, "gained_by_changes_of_spin_state_eV": 0.01, "drift_of_the_total_energy_%_of_the_kick": -0.7}, {"kick_eV": 5.064, "outcome": "Cl leaves", "after_fs": 99, "steps_calculated": 47, "highest_rise_Å": 2.99, "kinetic_energy_along_the_normal_eV": 0.65, "binding_that_remains_eV": 0.47, "spare_eV": 0.15, "gained_by_changes_of_spin_state_eV": 0.01, "drift_of_the_total_energy_%_of_the_kick": 0.7}, {"kick_eV": 6.051, "outcome": "Cl leaves", "after_fs": 75, "steps_calculated": 37, "highest_rise_Å": 3.01, "kinetic_energy_along_the_normal_eV": 1.82, "binding_that_remains_eV": 0.43, "spare_eV": 1.36, "gained_by_changes_of_spin_state_eV": 0.01, "drift_of_the_total_energy_%_of_the_kick": 0.6}], "the_slowest_flight_that_left": {"about": "In r²SCAN, after the kick of 5.064 eV. The rise, the kinetic energy and the pull are along the normal, for the centre of mass of the kicked atoms with any ligands that hung on them, less any that have broken away. Their moment is that within the PAW spheres, which hold only part of it.", "columns": ["fs", "rise_Å", "kinetic_energy_eV", "the_cell's_potential_energy_eV", "pull_back_eV_per_Å", "moment_μB"], "rows": [[10.14, 0.51, 4.15, 0.88, 2.52, 0.0], [22.36, 1.04, 2.86, 2.02, 2.24, 0.0], [35.56, 1.52, 1.92, 2.88, 1.77, 0.0], [53.16, 2.02, 1.18, 3.62, 1.1, 0.28], [75.16, 2.52, 0.8, 3.98, 0.48, 0.4]], "hardest_pull_eV_per_Å": 2.53, "at_a_rise_of_Å": 0.6, "as_Cl_comes_clear": {"angle_from_the_normal_deg": 20, "kinetic_energy_of_its_sideways_motion_eV": 0.08, "kinetic_energy_of_the_slab_eV": 0.25, "largest_move_of_an_atom_of_the_slab_Å": 0.37}}, "least_energy_of_a_particle_that_could_give_the_kick": {"about": "By the kinematics of one elastic head-on collision, from the r²SCAN threshold. They hold only for one direct hit from behind the atom, as by an electron that has crossed a thin foil, and aren't thresholds for a plasma's ions.", "an_ion_eV": {"He": 13.6, "Ne": 5.36, "Ar": 4.97, "Kr": 5.93, "Xe": 7.4}, "an_electron_keV": 74.6}, "tests_of_the_method": {"The frozen removal energy in r²SCAN on a Γ-centred 3×3 mesh": {"eV": 4.11, "difference_eV": 0.0, "difference_%": 0.0}}, "structure": {"about": "In Å, with atoms counted from 0.", "cell": [[10.872, 0.0, 0.0], [0.0, 10.872, 0.0], [0.0, 0.0, 24.8]], "symbols": ["Si", "Si", "Si", "Si", "Si", "Si", "Si", "Si", "Si", "Si", "Si", "Si", "Si", "Si", "Si", "Si", "H", "H", "H", "H", "H", "H", "H", "H", "H", "H", "H", "H", "H", "H", "H", "H", "Si", "Si", "Si", "Si", "Si", "Si", "Si", "Si", "Si", "Si", "Si", "Si", "Si", "Si", "Si", "Si", "Si", "Si", "Si", "Si", "Si", "Si", "Si", "Si", "Si", "Si", "Si", "Si", "Si", "Si", "Si", "Si", "Si", "Si", "Si", "Si", "Si", "Si", "Si", "Si", "Cl", "H"], "positions": [[5.436, 5.436, 2.928], [8.154, 8.154, 2.928], [5.436, 0.0, 2.928], [8.154, 2.718, 2.928], [0.0, 5.436, 2.928], [2.718, 8.154, 2.928], [0.0, 0.0, 2.928], [2.718, 2.718, 2.928], [9.513, 6.795, 4.287], [1.359, 9.513, 4.287], [9.513, 1.359, 4.287], [1.359, 4.077, 4.287], [4.077, 6.795, 4.287], [6.795, 9.513, 4.287], [4.077, 1.359, 4.287], [6.795, 4.077, 4.287], [4.622, 4.638, 2.007], [6.25, 6.233, 2.007], [7.356, 7.339, 2.007], [8.951, 8.968, 2.007], [4.644, 10.056, 2.0], [6.227, 0.815, 2.0], [7.338, 1.927, 2.0], [8.969, 3.509, 2.0], [0.791, 6.251, 2.0], [10.08, 4.62, 2.0], [3.533, 8.945, 2.0], [1.903, 7.362, 2.0], [0.814, 0.798, 2.007], [10.057, 10.074, 2.007], [1.92, 1.904, 2.007], [3.515, 3.532, 2.007], [8.162, 5.428, 5.647], [0.042, 8.116, 5.646], [8.143, 0.01, 5.646], [10.828, 2.762, 5.638], [2.708, 5.446, 5.646], [5.39, 8.199, 5.642], [2.736, 10.853, 5.642], [5.474, 2.676, 5.646], [1.384, 6.782, 7.094], [4.062, 9.527, 7.107], [1.343, 1.376, 6.885], [4.091, 4.056, 6.916], [6.77, 6.82, 6.905], [9.535, 9.5, 6.915], [6.808, 1.334, 7.094], [9.494, 4.095, 7.095], [-0.004, 5.447, 8.493], [2.718, 8.15, 8.516], [0.034, -0.009, 8.22], [2.728, 2.685, 8.221], [5.437, 5.437, 8.239], [8.153, 8.154, 8.236], [5.44, 10.871, 8.516], [8.142, 2.72, 8.493], [4.234, 6.801, 9.778], [6.788, 9.354, 9.777], [4.041, 1.481, 9.75], [6.648, 4.073, 9.768], [9.514, 6.942, 9.765], [1.235, 9.548, 9.75], [9.614, 1.309, 9.719], [1.407, 3.975, 9.719], [3.476, 4.722, 10.498], [5.886, 7.703, 11.233], [2.256, 0.461, 10.908], [5.002, 3.12, 11.195], [7.456, 6.131, 10.503], [10.468, 8.584, 11.196], [8.867, 10.111, 10.498], [0.553, 2.164, 10.964], [2.785, -0.068, 12.846], [0.175, 2.543, 12.355]], "held_atoms": [0, 1, 2, 3, 4, 5, 6, 7, 8, 9, 10, 11, 12, 13, 14, 15, 16, 17, 18, 19, 20, 21, 22, 23, 24, 25, 26, 27, 28, 29, 30, 31], "kicked_atoms": [72], "direction_of_the_kick": [0, 0, 1], "moves_of_over_0.2_Å_by_the_end_of_the_trial_at_5.064_eV": {"Si 50": [0.09, -0.04, 0.18], "Si 51": [0.04, -0.1, 0.18], "Si 58": [-0.06, -0.13, 0.27], "Si 61": [0.13, 0.06, 0.28], "Si 66": [-0.02, 0.03, 0.37], "Si 71": [0.0, 0.0, 0.24], "Cl 72": [-0.35, 0.35, 2.99], "H 73": [-0.09, 0.09, 0.18]}}, "run_times": ["r²SCAN relaxation in VASP (74 atoms): 207 s on 32 vCPUs (Intel Xeon).", "single point in VASP (r²SCAN), 7 runs (73 to 74 atoms): 56 to 497 s each on 32 vCPUs (AMD EPYC, Intel Xeon).", "single points of a free atom or molecule in VASP, in several spin states (r²SCAN) (1 atoms): 31 s on 16 vCPUs (AMD EPYC).", "a leg of a r²SCAN trajectory in VASP, 3 runs (74 atoms): 3,018 to 4,251 s each on 32 vCPUs (AMD EPYC, Intel Xeon).", "single points in VASP (r²SCAN, r²SCAN+rVV10, PBEsol, RPBE), 2 runs (73 to 74 atoms): 135 to 177 s each on 32 vCPUs (AMD EPYC, Intel Xeon).", "single points of a free atom or molecule in VASP, in several spin states (r²SCAN, r²SCAN+rVV10, PBEsol, RPBE) (1 atoms): 41 s on 16 vCPUs (AMD EPYC).", "r²SCAN single point in VASP, with Bader's charges by critic2 (74 atoms): 86 s on 32 vCPUs (AMD EPYC).", "single points in VASP (r²SCAN, HSE06), 2 runs (73 to 74 atoms): 596 to 871 s each on 32 vCPUs (AMD EPYC, Intel Xeon).", "single points of a free atom or molecule in VASP, in several spin states (r²SCAN, HSE06) (1 atoms): 42 s on 16 vCPUs (Intel Xeon)."]}